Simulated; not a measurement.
{"formula": "SrRhNpO6", "space_group": "P-31c", "property": "Bader charges", "method": {"name": "r²SCAN, with Bader's analysis of the density", "program": "our DFT code", "known_error": "In our tests on over 100 crystals, our DFT code's and VASP's mean charges of an element differed by 0.01 e in the median, and by about 0.3 e at most, in perchlorates, where our DFT code's match a calculation with all the electrons."}, "notes": ["A Bader charge is not an oxidation state: in a salt it's usually smaller, and in an alloy it also counts how the atoms share the space.", "Our own script averages the atoms' charges, and gives any maximum of the density on a bond between two like atoms of a non-metal or metalloid to those atoms.", "The values leave out spin–orbit coupling.", "The remaining notes are on the crystal's structure and ground state.", "The ground state's two gaps alone don't show whether spin–orbit coupling has inverted the bands.", "Where empty 5f levels set the gap, that in r²SCAN can be far narrower than a hybrid functional's, and we haven't tested it against measurement.", "With spin–orbit coupling a gap in r²SCAN is usually too narrow, unless the bands are inverted, so it needn't be nearer the real one than the gap without."], "values": {"mean_charges_e": {"Sr": 1.7, "Rh": 1.45, "Np": 2.84, "O": -1.0}, "mean_basin_volumes_Å3": {"Sr": 17.8, "Rh": 11.6, "Np": 13.4, "O": 15.0}}, "structure": {"cell": {"a": 5.224, "c": 11.218}, "sites": [["Sr", "2b", 0, 0, 0], ["Rh", "2c", "1/3", "2/3", 0.25], ["Np", "2d", "2/3", "1/3", 0.25], ["O", "12i", -0.0014, 0.3573, 0.6486]], "relaxed_in": "r²SCAN", "starting_structure": "a calculated one from the Alexandria database"}, "ground_state": {"method": "r²SCAN", "program": "our DFT code", "energy_above_hull_meV_per_atom": 116, "magnetic_order": "none"}, "run_times": {"this_property": ["Our DFT code, r²SCAN single point with Bader charges (18 atoms, 196 k-points): 58 s on 4 vCPUs (Intel Xeon)."]}}